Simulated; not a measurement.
{"formula": "BaPd(SO4)2", "space_group": "C2/m", "property": "orbital make-up of the electronic states", "method": {"name": "r²SCAN, with Löwdin's projections of the states", "program": "our DFT code", "known_error": "In our tests on 61 crystals, our DFT code and VASP agreed within 0.05 eV on a centre and 1 point on a share nine times in ten, but another choice of orbitals often changes a share by 10 to 60% of itself, and typically moves a centre by 0.1 eV, or by 0.3 for an early metal's d and 0.7 for a metal's p."}, "notes": ["Our DFT code projects the states on free atoms' orbitals, made orthogonal by Löwdin's method, and our own script averages over energy, so counts and shares are approximate.", "A shell's centre is the mean energy of the middle 80% of its filled states, over all its element's atoms, and its marks are the means around their 10% and 90% points. Its count includes its share of the bonds, so a formally empty shell has one too.", "What a shell has below the lowest energy that is counted, as in the 2s bands of N, O and F, is left out, so its count can be short.", "Energies are from the valence-band top, and states are counted down to −12 eV, or −17 for Ba 5p. A shell may have gaps between its marks, so its centre is a mean and needn't be a level. Weight in a distant band can pull a mark far out, and the centre too.", "The shares of the highest filled and the lowest empty state are means over any states that are degenerate with them. Those within 0.3 eV can differ, since a flatter band nearby can outweigh that state.", "The rest of the states lies in shells that aren't named, such as most elements' outer s, or in no orbital, as between the atoms. Most metals' empty p shells aren't projected on, so their neighbours' counts and shares take in part of that weight.", "The empty d shell of Ba is projected on for the shares, and not for the counts.", "The d shell of Ba is wide enough to take in part of the neighbours' states, so its weight in the filled states can be too high.", "These states are calculated without spin–orbit coupling, which would split Ba 5p.", "The remaining notes are on the crystal's structure and ground state.", "In our tests on compounds of Rh, Ir, Pd, Pt or Au with oxygen or a halogen, the gap in r²SCAN was typically 30 to 50% narrower than HSE06's, which may itself be too wide."], "values": {"filled_shells": {"Ba 5p": {"electrons_per_atom": 6.0, "centre_eV": -11.32, "lower_mark_eV": -11.6, "upper_mark_eV": -9.7}, "Pd 4d": {"electrons_per_atom": 8.6, "centre_eV": -1.34, "lower_mark_eV": -5.4, "upper_mark_eV": -0.2}, "S 3p": {"electrons_per_atom": 1.2, "centre_eV": -7.22, "lower_mark_eV": -8.3, "upper_mark_eV": -4.6}, "O 2p": {"electrons_per_atom": 4.9, "centre_eV": -4.08, "lower_mark_eV": -8.1, "upper_mark_eV": -1.6}}, "shares_within_0.3_eV_of_the_valence_band_top_percent": {"Pd 4d": 69, "O 2p": 25, "the rest": 6}, "shares_within_0.3_eV_of_the_conduction_band_bottom_percent": {"Pd 4d": 57, "O 2p": 29, "S 3p": 2, "the rest": 11}, "shares_of_the_highest_filled_state_percent": {"Pd 4d": 63, "O 2p": 32, "the rest": 5}, "shares_of_the_lowest_empty_state_percent": {"Pd 4d": 57, "O 2p": 28, "S 3p": 3, "the rest": 12}}, "structure": {"cell": {"a": 10.408, "b": 5.069, "c": 8.14, "beta": 118.7}, "sites": [["Ba", "2a", 0, 0, 0], ["Pd", "2c", 0, 0, 0.5], ["S", "4i", 0.406, 0, 0.232], ["O", "4i", 0.285, 0, 0.2724], ["O", "4i", 0.3637, 0, 0.0317], ["O", "8j", 0.0027, 0.2606, 0.314]], "relaxed_in": "r²SCAN", "starting_structure": "a calculated one from the Alexandria database"}, "ground_state": {"method": "r²SCAN", "program": "our DFT code", "energy_above_hull_meV_per_atom": 25, "magnetic_order": "none"}, "notes_on_the_results": {"notes": ["The highest energy at which Ba 5p holds most of the states is −11.22 eV, and the next band begins 0.40 eV above that."]}, "run_times": {"this_property": ["Our DFT code, r²SCAN single point with density of states, 2 runs (12 atoms, 6×6×6 k-mesh, 13×13×13 k-mesh for the density of states): 34 to 37 s each on 16 vCPUs (AMD EPYC).", "Of these, the runs added for the analysis of the shells (methods run: r²SCAN) used 9.9 vCPU-minutes.", "Of these, the runs added for the analysis of the band edges (methods run: r²SCAN) used 9.1 vCPU-minutes.", "A calculation may also rest on runs that weren't added for it."]}}